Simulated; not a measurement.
{"formula": "GeSi3", "space_group": "P-4m2", "property": "a dopant's or impurity's charge states, levels and formation energy", "of": {"defect": "Ag on Ge's site"}, "series": ["Guests on Ge's site in GeSi3 (P-4m2)", "Ag on Ge's site in different crystals"], "results": {"r²SCAN": {"method": {"name": "r²SCAN supercell at one k-point, searched from several starting structures in PBEsol, corrected for its size, and set against HSE06's band edges, with the energies of the states that are stable or nearly so from a larger supercell of 96 atoms at four k-points", "program": "VASP 6.6.1 for the supercells and the alignment of the band edges, and our DFT code for the host's permittivities, gap in HSE06 and competing phases, with our own scripts for the search, the relaxations and the size correction", "known_error": "As it's run here, against 33 measured levels of 4d and 5d metals on a site (21 in Si or Ge), this method was 0.18 eV off on average, or 14% of the gap (35% at worst), and mostly too high, where guessing mid-gap is 26% off. Any that it didn't find in the gap (5) count as at its edge. That passed our mark. For impurities of all sorts it missed our pass mark in Ge, since it lacked over a fifth of the levels and it often mistook the change from one guest to another: 29 levels were 24% of the gap off on average, and mostly too high. The tests of the method as it's run here weren't blind: the calculation, and our rules for which values count, were refined after results on those cases had been seen, though nothing was fitted to them. Formation energies were checked only for 8 interstitial 3d metals in Si, and were 0.43 eV (16%) from measured ones on average, and mostly too low.", "formation_energies": "They are VASP's, all raised by 0.02 eV, which is our DFT code's difference from it on single points at a charge of 0, each with its own elements. That is because VASP's PAW files here are lighter."}, "values": {"host_band_gap_in_HSE06_eV": 0.92, "stable_charges": [0, -1], "further_charges_may_be_stable": true, "transition_levels": [{"charges": "0/-1", "above_valence_band_eV": 0.63, "below_conduction_band_eV": 0.3}], "formation_energy_with_fermi_level_at_valence_band_top_eV": {"0": 2.7, "-1": 3.33, "-2": 4.66}, "formation_energy_with_fermi_level_in_mid_gap_eV": 2.7, "growth_for_these_energies": {"favours_the_defect": "most", "chemical_potentials_from_elements_at_0_K_eV": {"Ag": 0.0, "Ge": 0.0}, "in_equilibrium_with": ["the phases into which the crystal would decompose, in its place", "elemental Ag", "elemental Ge"]}, "unpaired_electrons": {"0": 1, "-1": null}}, "bader_charges": {"method": "Bader's partition of r²SCAN's density in our DFT code, on VASP's structures and spins, in units of e. They are usually much smaller than formal charges.", "doubt": "For this defect, or for many in silicon, our DFT code warned of the partition, or left some electrons in basins without a nucleus. So all these charges may be far off.", "by_the_cell's_charge": {"+1": {"guest": -0.44, "atom_that_it_replaces": -0.38, "nearest_neighbours": [{"element": "Si", "count": 4, "mean_charge": 0.1, "in_the_perfect_crystal": 0.17}]}, "0": {"guest": -0.48, "atom_that_it_replaces": -0.38, "nearest_neighbours": [{"element": "Si", "count": 4, "mean_charge": 0.16, "in_the_perfect_crystal": 0.17}]}, "−1": {"guest": -0.54, "atom_that_it_replaces": -0.38, "nearest_neighbours": [{"element": "Si", "count": 4, "mean_charge": 0.26, "in_the_perfect_crystal": 0.17}]}}}, "second_code": {"method": "Our DFT code repeated the stable states in r²SCAN as single points on VASP's structures and spins, with its own PAW files and its own energies of the elements. It then searched each for a lower electronic state, with the spin free and the atoms held. The structures, the band edges, any change in a larger supercell and any hydrogen-like estimate are taken from the first calculation, so those aren't checked.", "levels_above_valence_band": {"(0/−1)": {"VASP_eV": 0.63, "difference_as_percent_of_the_gap": -0.8}}, "formation_energy_from_the_elements_in_mid_gap": {"VASP_eV": 2.68, "dft_eV": 2.7, "difference_as_percent": 0.8}, "search_by_charge": {"+1": "It found no state more than 0.05 eV lower.", "0": "It found no state more than 0.05 eV lower.", "−1": "It found no state more than 0.05 eV lower."}}, "g0w0": {"method": "Our DFT code ran G₀W₀ from r²SCAN, without spin–orbit coupling, on the host's own cell, with a k-mesh of 4×4×3, and on the defect's closed shells, with the supercell's 48 sites and one k-point. A closed shell's quasiparticle gives the level with the atoms held, and our own code corrects that for the cell's size, taking its charge as a point. VASP's energy of the relaxation that follows is added where an electron leaves, and subtracted where one arrives. A level that takes several electrons at once is the mean of its steps. These levels weren't converged in the cell's size or checked against measurements, and a d or f level can depend strongly on the functional from which G₀W₀ starts.", "host's_gap_eV": 1.05, "levels": {"(0/−1)": {"r²SCAN's_level_as_percent_of_HSE06's_gap": 68, "G₀W₀'s_level_above_its_valence_band_eV": 0.67, "as_percent_of_its_gap": 63, "steps": [{"from_charge": -1, "to_charge": 0, "G₀W₀'s_level_with_the_atoms_held_eV": 0.67, "r²SCAN's_relaxation_energy_eV": 0.1, "change_in_a_larger_supercell_eV": -0.11}]}}}}, "HSE06": {"method": {"name": "HSE06 supercell at one k-point, with the atoms relaxed from where r²SCAN left them after a search in PBEsol, and corrected for its size, with r²SCAN's changes of energy in a larger supercell of 96 atoms at four k-points", "program": "Our DFT code, after the semilocal runs in VASP 6.6.1, with our own scripts for the search, the relaxations and the size correction", "known_error": "As it's run here, against 33 measured levels of 4d and 5d metals on a site (21 in Si or Ge), this method was 0.12 eV off on average, or 10% of the gap (32% at worst), and mostly too high, where guessing mid-gap is 26% off. Any that it didn't find in the gap (6) count as at its edge. That passed our mark. For impurities of all sorts it missed our pass mark in Ge, since it lacked over a fifth of the levels and it often mistook the change from one guest to another: 30 levels were 24% of the gap off on average, and mostly too high. The tests of the method as it's run here weren't blind: the calculation, and our rules for which values count, were refined after results on those cases had been seen, though nothing was fitted to them."}, "values": {"host_band_gap_eV": 0.91, "stable_charges": [1, 0, -1], "transition_levels": [{"charges": "+1/0", "above_valence_band_eV": 0.27, "below_conduction_band_eV": 0.65}, {"charges": "0/-1", "above_valence_band_eV": 0.56, "below_conduction_band_eV": 0.35}], "capture_of_a_carrier": {"check_of_the_relaxation_energy": {"method": "r²SCAN in VASP, on its own structures, corrected for each cell's size", "in_the_first_supercell_at_one_k_point_eV": 0.1, "in_96_atoms_with_four_k_points_eV": 0.1}, "charge_before": -1, "captures": "hole", "zero_phonon_line_eV": 0.56, "relaxation_energy_eV": 0.13, "mean_phonon_energy_meV": 31, "huang_rhys_factor": 4.2, "classical_barrier_to_nonradiative_capture_eV": 0.36, "emission_peak_if_radiative_eV": 0.43, "emission_width_at_300_K_eV": 0.2}}, "second_code": {"method": "For a random sample, VASP repeated this study in HSE06 with its own PAW files, from the same structures of r²SCAN's, which it relaxed. It shares the host's gap, the step from the supercell's k-point to the valence-band top, the permittivity and r²SCAN's changes in a larger supercell. It tried only the spins that r²SCAN had, and made no search for a lower state.", "levels_above_valence_band": {"(+1/0)": {"dft_eV": 0.27, "VASP_eV": 0.28, "difference_as_percent_of_the_gap": 1.3}, "(0/−1)": {"dft_eV": 0.56, "VASP_eV": 0.58, "difference_as_percent_of_the_gap": 2.1}}, "formation_energy_from_the_elements_in_mid_gap": {"dft_eV": 2.95, "VASP_eV": 2.95, "difference_as_percent": -0.1}}}, "DD-RSH-CAM": {"method": {"name": "DD-RSH-CAM supercell at one k-point, with the atoms relaxed from where r²SCAN left them after a search in PBEsol, and corrected for its size, with r²SCAN's changes of energy in a larger supercell of 96 atoms at four k-points", "program": "Our DFT code, after the semilocal runs in VASP 6.6.1, with our own scripts for the search, the relaxations and the size correction", "known_error": "As it's run here, against 31 measured levels of 4d and 5d metals on a site (21 in Si or Ge), this method was 0.17 eV off on average, or 13% of the gap (32% at worst), and mostly too high, where guessing mid-gap is 25% off. Any that it didn't find in the gap (6) count as at its edge. That passed our mark. It gave no value for 2 more. For impurities of all sorts it missed our pass mark in Ge, since it lacked over a fifth of the levels and it often mistook the change from one guest to another: 30 levels were 23% of the gap off on average, and mostly too high. The tests of the method as it's run here weren't blind: the calculation, and our rules for which values count, were refined after results on those cases had been seen, though nothing was fitted to them."}, "values": {"host_band_gap_eV": 0.86, "stable_charges": [1, 0, -1], "transition_levels": [{"charges": "+1/0", "above_valence_band_eV": 0.3, "below_conduction_band_eV": 0.57}, {"charges": "0/-1", "above_valence_band_eV": 0.57, "below_conduction_band_eV": 0.29}], "capture_of_a_carrier": {"check_of_the_relaxation_energy": {"method": "r²SCAN in VASP, on its own structures, corrected for each cell's size", "in_the_first_supercell_at_one_k_point_eV": 0.1, "in_96_atoms_with_four_k_points_eV": 0.06}, "charge_before": 1, "captures": "electron", "zero_phonon_line_eV": 0.57, "relaxation_energy_eV": 0.11, "mean_phonon_energy_meV": 29, "huang_rhys_factor": 3.7, "classical_barrier_to_nonradiative_capture_eV": 0.49, "emission_peak_if_radiative_eV": 0.46, "emission_width_at_300_K_eV": 0.18}}, "second_code": {"method": "For a random sample, VASP repeated this study in DD-RSH-CAM with its own PAW files, from the same structures of r²SCAN's, which it relaxed. It shares the host's gap, the step from the supercell's k-point to the valence-band top, the permittivity and r²SCAN's changes in a larger supercell. It tried only the spins that r²SCAN had, and made no search for a lower state.", "levels_above_valence_band": {"(+1/0)": {"dft_eV": 0.3, "VASP_eV": 0.29, "difference_as_percent_of_the_gap": -0.2}, "(0/−1)": {"dft_eV": 0.57, "VASP_eV": 0.6, "difference_as_percent_of_the_gap": 3.1}}}}}, "formation_energy_from_the_elements_in_mid_gap": {"about": "The guest comes from its element at 0 K, and any atom that it replaces returns to its own, so no compound limits their chemical potentials. The Fermi level is in the middle of HSE06's gap, and each method has its own lowest charge there. The elements have r²SCAN's structures and magnetic orders in each method, but for weak moments and moves worth under 0.05 eV, and any change that r²SCAN found in a larger supercell is added in each. Unless it's noted otherwise, the r²SCAN and rev-vdW-DF2 values are VASP's, shifted by our DFT code's difference from it on single points in r²SCAN. The HSE06 value comes from the same code and supercells as its levels, with no dispersion forces. The rev-vdW-DF2 value comes from single points in VASP on r²SCAN's structures and spins, at each charge within 0.5 eV of the lowest in r²SCAN. HSE06's and rev-vdW-DF2's formation energies haven't been checked against measurements.", "r²SCAN": {"program": "VASP, shifted towards our DFT code", "charge": 0, "energy_eV": 2.7}, "HSE06": {"program": "our DFT code", "charge": 0, "energy_eV": 2.95, "by_charge_with_fermi_level_at_valence_band_top_eV": {"+1": 2.68, "0": 2.95, "−1": 3.51}}, "rev-vdW-DF2": {"program": "VASP, shifted towards our DFT code", "charge": 0, "energy_eV": 2.41}, "agreement": {"on_the_sign": "they agree", "spread_eV": 0.54, "spread_as_percent_of_the_mean_size": 20}}, "explaining_quantities": {"about": "These are for the first supercell, and the charges that came out stable, except those whose energy is only an estimate. Each functional relaxes from the last one's structure, and stops once it's predicted to gain under 8 meV more (16 in r²SCAN, after its first step), so distances may be a few hundredths of an Å off its own minimum, or still the last one's. One k-point can split bonds that should be equal, by as much as 6% for a soft centre in a narrow gap, and so a splitting of that size doesn't show a real distortion. A guest's move off its site may be false too. Orbitals are Kohn–Sham ones at the supercell's one k-point, which misses the band edges, and count from that functional's own valence-band top with no correction for the cell's charge, so they aren't transition levels. The nearest atoms needn't all be bonded.", "host_band_edges_on_r²SCAN's_structure_with_the_mean_potentials_aligned": {"r²SCAN": {"valence_band_top_eV": 0.0, "conduction_band_bottom_eV": 0.57}, "HSE06": {"valence_band_top_eV": -0.23, "conduction_band_bottom_eV": 0.69}}, "host_static_permittivity_in_r²SCAN_principal_values": [12.4, 12.4, 12.4], "r²SCAN": {"moments_and_shares": "within VASP's atomic spheres", "nearest_atoms_of_the_replaced_atom_Å": {"Si": [2.39, 2.39, 2.4, 2.4]}, "by_charge": {"+1": {"is_settled": false, "nearest_atoms_Å": {"Si": [2.46, 2.46, 2.47, 2.48]}, "guest_off_its_site_Å": 0.04, "largest_move_of_a_host_atom_Å": 0.19, "the_cell's_moment_μB": 0, "highest_filled_orbital": {"eV": -0.3, "percent_on_the_guest": 16}, "lowest_empty_orbital": {"eV": 0.23, "percent_on_the_guest": 23}}, "0": {"nearest_atoms_Å": {"Si": [2.44, 2.44, 2.45, 2.45]}, "guest_off_its_site_Å": 0.01, "largest_move_of_a_host_atom_Å": 0.17, "the_cell's_moment_μB": 1, "moment_on_the_guest_μB": 0.1, "highest_filled_orbital": {"eV": 0.06, "percent_on_the_guest": 23}, "lowest_empty_orbital": {"eV": 0.48, "percent_on_the_guest": 24}}, "-1": {"is_settled": false, "nearest_atoms_Å": {"Si": [2.4, 2.4, 2.42, 2.43]}, "guest_off_its_site_Å": 0.06, "largest_move_of_a_host_atom_Å": 0.17, "the_cell's_moment_μB": 0, "highest_filled_orbital": {"eV": 0.29, "percent_on_the_guest": 24}, "lowest_empty_orbital": {"eV": 0.71, "percent_on_the_guest": 22}}}}, "HSE06": {"moments_and_shares": "Hirshfeld's and Voronoi's, in our DFT code", "nearest_atoms_of_the_replaced_atom_Å": {"Si": [2.39, 2.39, 2.4, 2.4]}, "by_charge": {"+1": {"nearest_atoms_Å": {"Si": [2.47, 2.47, 2.49, 2.49]}, "guest_off_its_site_Å": 0.04, "largest_move_of_a_host_atom_Å": 0.22, "the_cell's_moment_μB": 0, "highest_filled_orbital": {"eV": -0.33, "percent_on_the_guest": 10}, "lowest_empty_orbital": {"eV": 0.6, "percent_on_the_guest": 14}}, "0": {"nearest_atoms_Å": {"Si": [2.44, 2.45, 2.46, 2.46]}, "guest_off_its_site_Å": 0.01, "largest_move_of_a_host_atom_Å": 0.2, "the_cell's_moment_μB": 1, "moment_on_the_guest_μB": 0.17, "highest_filled_orbital": {"eV": 0.05, "percent_on_the_guest": 15}, "lowest_empty_orbital": {"eV": 0.81, "percent_on_the_guest": 15}}, "-1": {"nearest_atoms_Å": {"Si": [2.41, 2.41, 2.43, 2.44]}, "guest_off_its_site_Å": 0.06, "largest_move_of_a_host_atom_Å": 0.2, "the_cell's_moment_μB": 0, "highest_filled_orbital": {"eV": 0.26, "percent_on_the_guest": 15}, "lowest_empty_orbital": {"eV": 1.05, "percent_on_the_guest": 14}}}}, "DD-RSH-CAM": {"moments_and_shares": "Hirshfeld's and Voronoi's, in our DFT code", "nearest_atoms_of_the_replaced_atom_Å": {"Si": [2.39, 2.39, 2.4, 2.4]}, "by_charge": {"+1": {"nearest_atoms_Å": {"Si": [2.47, 2.48, 2.49, 2.5]}, "guest_off_its_site_Å": 0.04, "largest_move_of_a_host_atom_Å": 0.22, "the_cell's_moment_μB": 0, "highest_filled_orbital": {"eV": -0.31, "percent_on_the_guest": 9}, "lowest_empty_orbital": {"eV": 0.61, "percent_on_the_guest": 13}}, "0": {"nearest_atoms_Å": {"Si": [2.45, 2.46, 2.47, 2.47]}, "guest_off_its_site_Å": 0.01, "largest_move_of_a_host_atom_Å": 0.2, "the_cell's_moment_μB": 1, "moment_on_the_guest_μB": 0.16, "highest_filled_orbital": {"eV": 0.08, "percent_on_the_guest": 14}, "lowest_empty_orbital": {"eV": 0.81, "percent_on_the_guest": 14}}, "-1": {"nearest_atoms_Å": {"Si": [2.42, 2.42, 2.44, 2.44]}, "guest_off_its_site_Å": 0.05, "largest_move_of_a_host_atom_Å": 0.2, "the_cell's_moment_μB": 0, "highest_filled_orbital": {"eV": 0.28, "percent_on_the_guest": 14}, "lowest_empty_orbital": {"eV": 1.05, "percent_on_the_guest": 12}}}}}, "structure": {"host": {"relaxed_in": "r²SCAN", "relaxed_by": "our DFT code", "cell": {"a": 3.886, "c": 5.493}, "sites": [["Ge", "1a", 0, 0, 0], ["Si", "1c", 0.5, 0.5, 0.5], ["Si", "2g", 0, 0.5, 0.2549]], "starting_structure": "an ordered model of a disordered alloy, made by putting other elements into a structure from the Materials Project or the Crystallography Open Database and relaxing it with the learned potential PET-OMat"}, "defect_in_r²SCAN": {"supercell_vectors_Å": [[-3.886, -7.771, -5.493], [3.886, -7.771, 5.493], [-7.771, 3.886, 5.493]], "the_16_nearest_atoms_from_the_guest_by_charge_Å": {"+1, not settled": [["Si", 1.85, -0.02, -1.62], ["Si", -1.87, -0.03, -1.6], ["Si", -0.01, 1.92, 1.56], ["Si", -0.02, -1.94, 1.54], ["Ge", 3.71, -0.01, -0.02], ["Ge", 0.02, 3.76, -0.03], ["Ge", -3.76, -0.03, -0.06], ["Ge", -0.03, -3.79, -0.02], ["Si", -1.99, 1.94, 2.78], ["Si", 1.96, 1.96, 2.79], ["Si", 1.95, -1.97, 2.79], ["Si", -1.99, -1.97, 2.78], ["Si", -1.94, 1.97, -2.84], ["Si", 1.92, 1.95, -2.88], ["Si", -1.94, -2.02, -2.84], ["Si", 1.92, -2.0, -2.88]], "0": [["Si", -1.91, -0.02, -1.5], ["Si", 1.93, -0.02, -1.5], ["Si", 0.01, 1.88, 1.57], ["Si", 0.02, -1.9, 1.55], ["Ge", 0.01, 3.75, 0.01], ["Ge", 0.0, -3.78, 0.01], ["Ge", -3.82, -0.03, -0.04], ["Ge", 3.82, -0.01, 0.0], ["Si", -1.95, 1.94, -2.79], ["Si", 1.95, 1.93, -2.8], ["Si", -1.96, 1.94, 2.81], ["Si", -1.96, -1.95, 2.8], ["Si", -1.94, -1.98, -2.79], ["Si", 1.97, -1.97, -2.8], ["Si", 1.98, 1.96, 2.82], ["Si", 1.97, -1.96, 2.82]], "-1, not settled": [["Si", -1.96, -0.01, -1.39], ["Si", 1.97, -0.05, -1.37], ["Si", -0.02, 1.83, 1.59], ["Si", 0.03, -1.85, 1.57], ["Ge", -0.02, 3.74, 0.06], ["Ge", 0.0, -3.77, 0.05], ["Si", 1.96, 1.89, -2.71], ["Si", -1.99, 1.91, -2.72], ["Si", -1.96, -1.94, -2.72], ["Ge", -3.89, -0.03, -0.01], ["Ge", 3.89, -0.01, 0.04], ["Si", 1.99, -1.95, -2.73], ["Si", -1.94, -1.94, 2.83], ["Si", 1.95, 1.95, 2.84], ["Si", -1.97, 1.94, 2.85], ["Si", 1.97, -1.97, 2.85]]}}}, "notes": {"on all the methods": ["Charges from +1 to −3 were calculated, in a supercell of 48 atoms whose images lie 10.3 Å apart. There, at one mean-value k-point, away from Γ, VASP relaxed 39 defect structures with PBEsol, and then, with r²SCAN, the best at each charge that the defect held. A relaxation stops, often at its first step in the second functional, once it is predicted to gain under 4 meV more in the first or 8 meV in the second (16 after its first step), and that gain is counted. One that runs out of steps may have up to 50 meV left. The size correction (after Kumagai and Oba) uses a static permittivity of 12.4. Of the structures in PBEsol, 24 began from random distortions, at charges of +1, 0, −1 and −2. Where PBEsol left other forms near the best there, the lowest few were relaxed in r²SCAN too. That stage found no clearly lower state that is counted.", "Only the nearest neighbours are listed, so longer bonds may be left out.", "Every value leaves out spin–orbit coupling, which in r²SCAN narrows the host's gap by 0.04 eV (7%).", "The host was relaxed with its symmetry kept. On a coarser k-mesh that both codes took, VASP's gap with the supercell's PAW files differs from our DFT code's in HSE06 by +0.010 eV (+1.1%), and in DD-RSH-CAM by +0.031 eV (+3.5%).", "DD-RSH-CAM's share of exact exchange comes from the electronic permittivity in r²SCAN, and wasn't made self-consistent. Fitted to the screening in the random-phase approximation on r²SCAN's bands, its inverse range is 1.23 Å⁻¹.", "The search can still miss a lower structure. In 91 settled defects of a random sample, twelve further random starting structures at each charge that they held lowered the least energy at some Fermi level by over 0.1 eV in 11, in r²SCAN's first supercell. The median of those falls was 0.4 eV (17% of the gap), and the largest 1.9 eV. Counting unstable charges too, 27 of 424 states fell by over 0.1 eV. This record's values include no such further random structures.", "To scale any error here, 0.1 eV is 11% of this crystal's gap in HSE06. The tests and other runs of ours that the methods' notes cite mostly used earlier builds of the programs."], "on r²SCAN": ["Aligned by the mean electrostatic potential, HSE06's valence-band top lies 0.23 eV below r²SCAN's, and its conduction-band bottom 0.12 eV above r²SCAN's, whose gap is 0.57 eV with the supercell's settings. Unless it is said below, a deep level stays put while those edges move, so its depth changes by that edge's shift.", "With r²SCAN, VASP also relaxed the states that are stable or nearly so in a larger supercell, of 96 atoms whose images lie 13.5 Å apart, and corrected them likewise. That changed their energies by +0.32 eV at +1, +0.38 eV at 0 and +0.28 eV at −1. In that cell they and the perfect crystal were last relaxed with four k-points in place of one, which by itself changed their energies by up to 0.11 eV. The results include those changes, while the structures and the relaxation that follows a capture are the first cell's. Any other charge takes the change of the nearest one that was repeated. Counting from the valence-band top, the first cell alone gave (+1/0) at 0.25 eV; (0/−1) at 0.74 eV. Not all of that is settled. A still larger cell might move (0/−1) and the formation energy by up to as much again, either way.", "It isn't clear whether one of its orbitals shifts with a band edge from r²SCAN to HSE06, which leaves its donor level (between 0.60 and 0.92 eV below the conduction-band bottom) unsettled.", "At a charge of −1, it has 4 Si at 2.41 Å, where Ge had 4 Si at 2.39 Å. At a charge of 0, with one unpaired electron and 60% of the atoms' spin on one Ag and two Si, it has 4 Si at 2.44 Å, where Ge had 4 Si at 2.39 Å. At a charge of +1, it has 4 Si at 2.47 Å, where Ge had 4 Si at 2.39 Å.", "These energies put the crystal 8 meV per atom above its competing phases of other formulas, which is within the functional's error, so it is taken as level with them, which narrows the chemical potentials' range or fixes them.", "At a charge of +1 the defect can capture an electron from the conduction-band bottom, which frees 0.60 eV. Its luminescence isn't settled, since its level (+1/0) turns on whether one of its orbitals moves with a band edge, which is in doubt, so these numbers are only for information. The atoms then move, by 1.7 amu^½ Å in mass-weighted distance, and give 0.10 eV to phonons, so the emission peaks at 0.50 eV. By the forces that set off that motion, the phonons' mean energy is 30 meV, and so the Huang–Rhys factor is 3.4. That makes the band 0.13 eV wide at half its height in the cold, and 0.18 eV at 300 K. The two states' parabolas cross 0.62 eV up, which is the classical barrier to capture without light. Any error in HSE06's gap passes into these energies.", "Where Ag has a partly filled d or f shell, its levels are less sure, since r²SCAN misplaces such a shell. The spin isn't settled, since in the first supercell, with two unpaired electrons the charge of +1 lies only about 0.12 eV higher than with none; and with two unpaired electrons the charge of −1 lies only about 0.15 eV higher than with none.", "The energy at a charge of +1 turns on whether one of its orbitals shifts with a band edge from r²SCAN to HSE06, so neither that nor its levels are settled. Whether a charge more positive than 0 is stable isn't known, since that turns on an energy that this method can't give.", "These numbers aren't settled, and are only for information. With the Fermi level at the valence-band top, the formation energy came out at 2.38 eV at a charge of +1. Counted from the valence-band top, the runs put the level (+1/0) at 0.32 eV.", "With the Fermi level at the valence-band top, the formation energy is 6.25 eV at a charge of −3. By these runs that charge is never stable, and in a larger cell the defect may not keep it.", "At a charge of −2, where it isn't stable, the last carriers may be the band's own, which only so small a cell holds near the defect.", "The chemical potentials rest on energies at 0 K in r²SCAN, by our DFT code, of the elements, the host and any competing phases, each relaxed within its symmetry and searched for lower magnetic states in small cells. Those phases were picked from lists of known and predicted crystals by earlier calculations and learned potentials' estimates, so one may have been missed. Unmeasured cells that seem to be only the host with a little of the guest weren't counted."], "on HSE06": ["Our DFT code then relaxed the perfect cell and seven of the defect's structures in HSE06, on the same lattice. The perfect cell's atoms hardly moved. The valence-band top and the gap of 0.91 eV are HSE06's by our DFT code for the crystal's own cell, whose atoms were relaxed likewise, but on a k-mesh and with its symmetry kept. That narrowed the gap by 0.01 eV.", "At each structure's end our DFT code searched for a lower electronic state, with the net spin free. The atoms were held in that search, so it can miss a state that is lower only once they have moved. For the states that count it found none more than 0.03 eV lower.", "With r²SCAN, VASP also relaxed the states that are stable or nearly so in a larger supercell, of 96 atoms whose images lie 13.5 Å apart, and corrected them likewise. That changed their energies by +0.32 eV at +1, +0.38 eV at 0 and +0.28 eV at −1. In that cell they and the perfect crystal were last relaxed with four k-points in place of one, which by itself changed their energies by up to 0.11 eV. HSE06 wasn't run in that cell, and its energies at those charges are given the same changes. A still larger cell might move a level by up to as much again, either way. Any other charge takes the change of the nearest one that was repeated.", "As the Fermi level rises through the gap, the defect's charge goes from +1 to 0, then −1. (+1/0) lies 0.27 eV above the valence-band top and 0.65 eV below the conduction-band bottom. (0/−1) lies 0.56 eV above the valence-band top and 0.35 eV below the conduction-band bottom.", "Counting from the valence-band top, the study from r²SCAN's energies, in HSE06's gap of 0.92 eV on r²SCAN's structure, has (+1/0) at 0.32 eV; (0/−1) at 0.63 eV. Not all of that study's levels are settled.", "At a charge of −1, it has 4 Si at 2.41 to 2.44 Å, where Ge had 4 Si at 2.39 Å. At a charge of 0, with one unpaired electron and 54% of the atoms' spin on two Si and one Ag, it has 4 Si at 2.46 Å, where Ge had 4 Si at 2.39 Å. At a charge of +1, it has 4 Si at 2.48 Å, where Ge had 4 Si at 2.39 Å.", "The defect's own relaxation in HSE06 gained 0.01 eV at +1, 0.01 eV at 0, 0.01 eV at −1, 0.00 eV at −2 and 0.01 eV at −3.", "At a charge of −1 the defect can capture a hole from the valence-band top, which frees 0.56 eV. The atoms then move, by 1.9 amu^½ Å in mass-weighted distance, and give 0.13 eV to phonons, so the emission peaks at 0.43 eV. By the forces that set off that motion, the phonons' mean energy is 31 meV, and so the Huang–Rhys factor is 4.2. That makes the band 0.15 eV wide at half its height in the cold, and 0.20 eV at 300 K. The two states' parabolas cross 0.36 eV up, which is the classical barrier to capture without light. Any error in HSE06's gap passes into these energies. Stiff modes rule the phonons' mean energy, so the Huang–Rhys factor is a lower bound. This isn't the light of a transition within Ag's own d or f shells, which wasn't calculated. This hybrid's light, as it's calculated here, wasn't checked against measurement.", "Where Ag has a partly filled d or f shell, its levels are less sure, since its starting structures and spins come from semilocal functionals, and a hybrid too can misplace such a shell."], "on DD-RSH-CAM": ["Our DFT code then relaxed the perfect cell and seven of the defect's structures in DD-RSH-CAM, on the same lattice. The perfect cell's atoms hardly moved. The valence-band top and the gap of 0.86 eV are DD-RSH-CAM's by our DFT code for the crystal's own cell, whose atoms were relaxed likewise, but on a k-mesh and with its symmetry kept. That narrowed the gap by 0.03 eV. DD-RSH-CAM's share of exact exchange falls from 100% at short range to 8% at long range, which is the inverse of the crystal's electronic permittivity, and is half way between at 0.4 Å.", "At each structure's end our DFT code searched for a lower electronic state, with the net spin free. The atoms were held in that search, so it can miss a state that is lower only once they have moved. For the states that count it found none more than 0.03 eV lower.", "With r²SCAN, VASP also relaxed the states that are stable or nearly so in a larger supercell, of 96 atoms whose images lie 13.5 Å apart, and corrected them likewise. That changed their energies by +0.32 eV at +1, +0.38 eV at 0 and +0.28 eV at −1. In that cell they and the perfect crystal were last relaxed with four k-points in place of one, which by itself changed their energies by up to 0.11 eV. DD-RSH-CAM wasn't run in that cell, and its energies at those charges are given the same changes. A still larger cell might move a level by up to as much again, either way. Any other charge takes the change of the nearest one that was repeated.", "As the Fermi level rises through the gap, the defect's charge goes from +1 to 0, then −1. (+1/0) lies 0.30 eV above the valence-band top and 0.57 eV below the conduction-band bottom. (0/−1) lies 0.57 eV above the valence-band top and 0.29 eV below the conduction-band bottom.", "Counting from the valence-band top, the study from r²SCAN's energies, in HSE06's gap of 0.9 eV, has (+1/0) at 0.32 eV; (0/−1) at 0.63 eV. That puts (+1/0) 0.60 eV and (0/−1) 0.30 eV below HSE06's conduction-band bottom. Not all of that study's levels are settled.", "At a charge of −1, it has 4 Si at 2.42 to 2.44 Å, where Ge had 4 Si at 2.39 Å. At a charge of 0, with one unpaired electron and 52% of the atoms' spin on two Si and one Ag, it has 4 Si at 2.46 Å, where Ge had 4 Si at 2.39 Å. At a charge of +1, it has 4 Si at 2.49 Å, where Ge had 4 Si at 2.39 Å.", "The defect's own relaxation in DD-RSH-CAM gained 0.02 eV at +1, 0.01 eV at 0, 0.01 eV at −1, 0.01 eV at −2 and 0.02 eV at −3.", "At a charge of +1 the defect can capture an electron from the conduction-band bottom, which frees 0.57 eV. The atoms then move, by 2.0 amu^½ Å in mass-weighted distance, and give 0.11 eV to phonons, so the emission peaks at 0.46 eV. By the forces that set off that motion, the phonons' mean energy is 29 meV, and so the Huang–Rhys factor is 3.7. That makes the band 0.13 eV wide at half its height in the cold, and 0.18 eV at 300 K. The two states' parabolas cross 0.49 eV up, which is the classical barrier to capture without light. Any error in DD-RSH-CAM's gap passes into these energies. Stiff modes rule the phonons' mean energy, so the Huang–Rhys factor is a lower bound. This isn't the light of a transition within Ag's own d or f shells, which wasn't calculated. This hybrid's light, as it's calculated here, wasn't checked against measurement.", "Where Ag has a partly filled d or f shell, its levels are less sure, since its starting structures and spins come from semilocal functionals, and a hybrid too can misplace such a shell."]}, "run_times": ["HSE06 single point, with a search for lower states, in our DFT code, 2 runs (48 atoms): 103 to 125 s each on 8 vCPUs (AMD EPYC, Intel Xeon).", "HSE06 relaxation, with a search for lower states, in our DFT code, 8 runs (48 atoms): 117 to 972 s each on 8 vCPUs (AMD EPYC, Intel Xeon).", "HSE06 band edges of the host in our DFT code, 2 runs (4 atoms): 7 to 33 s each on 16 vCPUs (Intel Xeon).", "HSE06 relaxation of the host's own cell in our DFT code (4 atoms): 11 s on 8 vCPUs (Intel Xeon).", "DD-RSH-CAM single point, with a search for lower states, in our DFT code, 2 runs (48 atoms): 131 to 208 s each on 8 vCPUs (AMD EPYC, Intel Xeon).", "DD-RSH-CAM relaxation, with a search for lower states, in our DFT code, 8 runs (48 atoms): 64 to 1,351 s each on 8 vCPUs (AMD EPYC, Intel Xeon).", "DD-RSH-CAM band edges of the host in our DFT code, 2 runs (4 atoms): 8 to 38 s each on 16 vCPUs (Intel Xeon).", "DD-RSH-CAM relaxation of the host's own cell in our DFT code (4 atoms): 11 s on 8 vCPUs (AMD EPYC).", "HSE06 single point of a reference in our DFT code, 2 runs (1 to 2 atoms): 9 to 20 s each on 8 vCPUs (AMD EPYC).", "r²SCAN single point, with a search for lower states, in our DFT code, 4 runs (48 atoms): 41 to 71 s each on 8 vCPUs (AMD EPYC, Intel Xeon).", "r²SCAN single point of a reference in our DFT code, 2 runs (1 to 2 atoms): 3 to 5 s each on 8 vCPUs (AMD EPYC).", "G₀W₀ of the host in our DFT code (4 atoms): 34 s on 16 vCPUs (Intel Xeon).", "G₀W₀ of a doped supercell in our DFT code (48 atoms): 45 s on 16 vCPUs (Intel Xeon)."]}